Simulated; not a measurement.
{"formula": "Tb(OH)2Cl", "space_group": "P2_1/m", "property": "electric field gradients and quadrupole couplings", "method": {"name": "r²SCAN", "program": "our DFT code", "known_error": "In our tests on 74 crystals, 83 quadrupole couplings of various elements lay typically 10% from the measured ones, and within 25% four times in five, though small ones can be far off."}, "notes": ["The gradients are for atoms at rest. Vzz is the tensor's principal value of largest size. A coupling is the size of eQVzz/h, for the isotope's tabulated quadrupole moment Q (Stone, IAEA, INDC(NDS)-0833, 2021). A site's number counts its element's sites in the structure's order.", "Our tests had no ²H. Where water or a CH₃, NH₃ or NH₄ group turns, a measured coupling is an average, and can be far smaller.", "Any hyperfine field from the 4f moments of Tb is left out.", "The remaining notes are on the crystal's structure and ground state.", "Tb is calculated as trivalent, with its 4f electrons held in the core, so their moment and levels are left out. Its PAW file is pslibrary's, regenerated with an added f projector that was set by agreement with VASP.", "Tb's filled 4f level can really lie above the anions' bands, and narrow the gap greatly.", "The gap in r²SCAN is usually too narrow, unless a real 4f level lies inside it."], "values": {"sites": {"Tb": {"Vzz_1e21_V_per_m2": null}, "O1": {"Vzz_1e21_V_per_m2": 11.4, "asymmetry": 0.03, "isotope": "17O", "quadrupole_coupling_size_MHz": 7.04, "highest_NQR_line_MHz": 2.11}, "O2": {"Vzz_1e21_V_per_m2": 11.9, "asymmetry": 0.01, "isotope": "17O", "quadrupole_coupling_size_MHz": 7.37, "highest_NQR_line_MHz": 2.21}, "H1": {"Vzz_1e21_V_per_m2": 4.19, "asymmetry": 0.01, "isotope": "2H", "quadrupole_coupling_size_MHz": 0.289, "highest_NQR_line_MHz": 0.218}, "H2": {"Vzz_1e21_V_per_m2": 4.23, "asymmetry": 0.01, "isotope": "2H", "quadrupole_coupling_size_MHz": 0.293, "highest_NQR_line_MHz": 0.22}, "Cl": {"Vzz_1e21_V_per_m2": -4.42, "asymmetry": 0.54, "Vzz_axis": "at 77° to the line to its nearest atom, an H", "isotope": "35Cl", "quadrupole_coupling_size_MHz": 8.74, "highest_NQR_line_MHz": 4.58}}}, "structure": {"cell": {"a": 6.183, "b": 3.656, "c": 6.654, "beta": 108.07}, "sites": [["Tb", "2e", 0.2094, 0.25, 0.383], ["O", "2e", 0.0538, 0.25, 0.6611], ["O", "2e", 0.603, 0.25, 0.4117], ["H", "2e", 0.156, 0.25, 0.8045], ["H", "2e", 0.6209, 0.25, 0.2724], ["Cl", "2e", 0.7365, 0.25, 0.9309]], "relaxed_in": "r²SCAN", "starting_structure": "a measured one from the Crystallography Open Database"}, "ground_state": {"method": "r²SCAN", "program": "our DFT code", "energy_above_hull_meV_per_atom": 0, "magnetic_order_without_4f_moments": "none"}, "notes_on_the_results": {"notes": ["In 10²¹ V/m², Vzz comes out as +16.3 (asymmetry 0.07) at Tb. That isn't given as a value, since the 4f electrons are frozen as a round shell, which leaves out their own gradient.", "By Löwdin's projections, Cl's p orbital along the axis of Vzz holds 1.90 electrons, and the two across it 1.82 each on average. These counts move charge from anions to cations, so they compare only between sites with like neighbours, and to about 0.03 electron. In our tests an imbalance of under 0.2 electron followed the gradient poorly."]}, "run_times": {"this_property": ["Our DFT code, r²SCAN single point with electric field gradients (12 atoms, 240 k-points): 12 s on 4 vCPUs (AMD EPYC).", "Our DFT code, r²SCAN single point (12 atoms, 240 k-points): 16 s on 4 vCPUs (AMD EPYC).", "Together these used 1.9 vCPU-minutes."]}}